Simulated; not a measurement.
{"formula": "Ca2MgIn6", "space_group": "P6/mmm", "property": "optical response and colour of a metal", "method": {"name": "r²SCAN", "program": "dft", "known_error": "In our tests on 21 metals, its reflectance near 633 nm missed the measured one by 4 percentage points in the median, but by 19 to 28 in copper, TiN and AuAl₂, and in an earlier test by 38 in VN."}, "notes": ["The spectrum is that of independent particles, without local fields or spin–orbit coupling. The free electrons' damping isn't calculated, but taken as 0.1 eV. The transitions between bands are smeared by 0.1 eV, and their lifetimes, which would smooth peaks and dips, are left out.", "A reflectance is a flat surface's at normal incidence, and the colour is that of its mirror reflection in daylight. They and ε are means over polarisations. The film is free-standing and has that mean ε, and the sunlight is AM1.5G. The sphere is far smaller than the wavelength, and a value for a range is a mean over photon energy. The dip is the lowest clear local minimum from 390 to 750 nm, and its place is only rough.", "The lowest plasmon is taken as the first energy at which ε₁ rises through zero with an ε₂ under 2, or under 5 if that zero is sharp. The strongest peak of energy loss can lie far higher. Over 8 eV ε₁ often grazes zero, so the plasmon can be many eV wide, and another zero could have counted. Its energy hasn't been tested against measurement."], "values": {"unscreened_plasma_energy_of_free_electrons_eV": 5.94, "least_unscreened_plasma_energy_over_polarisations_eV": 5.48, "polarisation_of_plasmon_and_onset": "along c", "lowest_plasmon_eV": 11.46, "interband_onset_eV": null, "reflectance_percent": {"450 nm": 71, "550 nm": 72, "633 nm": 74, "650 nm": 74}, "permittivity_at_633_nm": {"ε1": -17, "ε2": 22}, "dip_in_reflectance": {"wavelength_nm": 410, "reflectance_percent": 63}, "interband_ε2": {"0.5 eV": 106, "0.75 eV": 74, "1 eV": 41, "1.25 eV": 31, "1.5 eV": 26, "2 eV": 21, "3 eV": 9.2, "5 eV": 3.4}, "plasmonic_quality_−ε1/ε2_at_633_nm": 0.76, "colour_CIELAB": {"L*": 88, "a*": 1, "b*": 3, "C*": 3}, "sunlight_absorbed_by_an_opaque_piece_percent": 24, "daylight_through_a_10_nm_film_percent": 21, "width_of_hyperbolic_range_eV": 0.0, "absorption_of_a_small_sphere_in_water_um2_per_um3": {"400 to 700 nm": 15, "700 to 1350 nm": 2.8}, "mean_interband_ε2_from_800_to_2500_nm": 52}, "structure": {"cell": {"a": 8.735, "c": 3.527}, "sites": [["Ca", "2c", "1/3", "2/3", 0], ["Mg", "1a", 0, 0, 0], ["In", "6k", 0.3295, 0, 0.5]], "relaxed_in": "r²SCAN", "starting_structure": "a calculated one from the Alexandria database"}, "ground_state": {"method": "r²SCAN", "program": "dft", "energy_above_hull_meV_per_atom": 93, "magnetic_order": "none"}, "notes_on_the_results": {"notes": ["The free electrons' plasma energy is 5.94 eV (5.5 across c and 6.8 along c). The plasmon is given for light polarised along c, where the crystal conducts best. With the transitions between bands, the lowest plasmon lies at 11.46 eV, where that polarisation's ε₁ rises through zero and ε₂, with the free electrons' part, is 0.30.", "For light polarised along c, the ε₂ of the transitions between bands is already over 1 at 0.3 eV, the lowest energy that is looked at, so no onset is given. A clear window, in which it stays under 1 just above the plasmon, is looked for only where the plasmon lies under 5 eV.", "At 633 nm, depending on the polarisation, it reflects 72% across c and 78% along c, a contrast of 6 points.", "The absorption of a small sphere of it in water has no strong, clear peak between 0.5 and 5 eV, but rises to 129 μm² per μm³ by 5 eV. The sphere's plasmon needs ε₁ near −3.5 and a small ε₂."]}, "run_times": {"this_property": ["r²SCAN single point with independent-particle optics (9 atoms, 300 k-points, 132 bands, k·p interpolation between the k-points): 2.5 min on 4 vCPUs (Intel Xeon)."]}}